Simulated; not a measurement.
{"formula": "Ti3Ir", "space_group": "Fm-3m", "property": "plasma frequency and Fermi velocity", "method": {"name": "r²SCAN", "program": "The DFT code and BoltzTraP2 26.3.1", "known_error": "In our tests on 28 metals, its plasma frequencies missed the measured ones by 13% in the median and were mostly too high, most of all in the magnets Fe and FeSn, at 1.7 and 2.6 times the measured."}, "notes": ["BoltzTraP2 interpolated the bands from 512 irreducible k-points. The sums over the Fermi surface are at 300 K, without spin–orbit coupling. The plasma frequency is Drude's, unscreened. All electrons are taken to have one mean free path λ, which isn't calculated. Correlations that make electrons heavier are left out.", "These are the figures of the magnetic order that is given, and can change much with that order.", "The remaining notes are on the crystal's structure and ground state.", "r²SCAN can give a metal moments that are too large, or that the real one lacks, and can choose the wrong order."], "caution": "The crystal's structure or ground state is in some doubt; see the notes after the results.", "structure": {"cell": {"a": 6.3}, "sites": [["Ti", "4a", 0, 0, 0], ["Ti", "8c", 0.25, 0.25, 0.25], ["Ir", "4b", 0.5, 0.5, 0.5]], "relaxed_in": "r²SCAN", "starting_structure": "a calculated one from the Open Quantum Materials Database"}, "values": {"plasma_frequency_eV": 2.72, "rms_fermi_velocity_1e5_m_per_s": 2.76, "resistivity_times_mean_free_path_1e-16_ohm_m2": 20.8}, "ground_state": {"method": "r²SCAN", "program": "dft", "energy_above_hull_meV_per_atom": 0, "magnetic_order": "antiferromagnetic"}, "notes_on_the_results": {"notes": ["On their own k-mesh, these sums have 0.58 states per eV and atom at the Fermi level.", "The remaining notes are on the crystal's structure and ground state.", "In its magnetic order, a distortion strains the crystal by up to 0.6%, which is averaged out in the structure that is given."]}, "run_times": {"this_property": ["r²SCAN single point with band energies, 5 runs (8 atoms, 1,728 k-points, spin-polarised): from 18 s (bands at 88 k-points) to 29 s (bands at 512 k-points) on 16 vCPUs (AMD EPYC), summing to 2.0 min.", "BoltzTraP2, band interpolation and Boltzmann transport, 3 runs (8 atoms, 12 bands): from 5 s (88 irreducible k-points) to 7 s (512 irreducible k-points) on 4 vCPUs (Intel Xeon), summing to 17 s.", "Together these used 34 vCPU-minutes."]}}